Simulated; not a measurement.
{"formula": "NbCoSn", "space_group": "F-43m", "property": "Mössbauer parameters", "of": {"nucleus": "119Sn"}, "method": {"name": "r²SCAN", "program": "dft", "known_error": "In our tests its isomer shifts missed 27 measured ones by 0.12 mm/s on average, and its splittings were typically a quarter off, and too large for tin(II)."}, "notes": ["The parameters are for atoms at rest. Velocities are for the γ ray of 23.87 keV.", "The isomer shift is against CaSnO₃ or SnO₂, from the density at the nucleus by a straight line that is fitted to the measured shifts of 27 sites. How well it ranks similar crystals hasn't been tested.", "The values leave out spin–orbit coupling.", "The remaining notes are on the crystal's structure and ground state.", "In an intermetallic compound, boride, carbide or silicide of a transition metal, the gap in r²SCAN can be too wide as well as too narrow."], "caution": "The crystal's structure or ground state is in some doubt; see the notes after the results.", "structure": {"cell": {"a": 5.93}, "sites": [["Nb", "4a", 0, 0, 0], ["Co", "4c", 0.25, 0.25, 0.25], ["Sn", "4b", 0.5, 0.5, 0.5]], "relaxed_in": "r²SCAN", "starting_structure": "a calculated one from the Materials Project"}, "values": {"sites": {"Sn": {"isomer_shift_mm_per_s": 1.44, "quadrupole_splitting_mm_per_s": 0}}}, "ground_state": {"method": "r²SCAN", "program": "dft", "energy_above_hull_meV_per_atom": 0, "magnetic_order": "none"}, "notes_on_the_results": {"notes": ["By Löwdin's projections, Sn's valence shell holds 1.30 s and 3.10 p electrons. These counts move charge from anions to cations, so they compare only between sites with like neighbours, and to about 0.03 electron. In a few test crystals an s electron was worth about +3.6 mm/s of shift, and a p electron −0.4.", "The remaining notes are on the crystal's structure and ground state.", "Learned potentials relaxed some other structures of this formula and put them higher, and DFT didn't calculate them, so one may still be lower."]}, "run_times": {"this_property": ["r²SCAN single point with electric field gradients (3 atoms, 9×9×9 k-mesh): 4 s on 4 vCPUs (AMD EPYC).", "r²SCAN single point (3 atoms, 9×9×9 k-mesh): 4 s on 4 vCPUs (AMD EPYC).", "Together these used 32 vCPU-seconds."]}}